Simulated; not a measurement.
{"formula": "Na2Ni2NpTe4", "space_group": "C2/m", "property": "magnetic ground state among collinear orders", "method": {"name": "r²SCAN+rVV10", "program": "dft", "known_error": "On compounds of Ce, Yb and the actinides in our tests, it told rightly whether a magnet has a net moment or is an antiferromagnet in 29 of 41, and gave moments to 30 of 43 that have no magnetic order."}, "notes": ["The moments are spins alone, and a site's is that within a sphere whose radius is about 0.4 of its atom's shortest bond.", "A label such as Te1 counts that element's sites, in the structure's order.", "The values with spin–orbit coupling rest on a further run, with no atom moved and the spins started along c. All the others leave it out. A small change in an actinide's spin doesn't show that the coupling matters little.", "The polarisation is averaged over about 0.1 eV.", "Moments that are too large can reverse the polarisation's sign, as they do in iron.", "A partly filled 5f shell has several states in r²SCAN, and a calculation can end in one that is up to 0.1 eV per atom above the lowest, with another gap and another ranking of the magnetic orders. In our tests, r²SCAN's volumes for metals with moments on uranium, plutonium or americium ran from 6% too small to 15% too large.", "The moments on neptunium are the spins alone, without the orbital moment, which opposes the spin and is usually as large or larger. The real moments on neptunium, and their order, may be quite different, and in many such metals they vanish.", "In our tests, without rVV10, r²SCAN made most magnetic metals' net moments too large, a few by over half. A weak moment can be several times too large, and even a large one may not be real.", "DFT can miss strong correlation in the 5f bands of neptunium, so the real states at the Fermi level may be quite different."], "caution": "Some of these results are doubtful; see the notes after them.", "values": {"magnetic_order": "ferrimagnetic", "kind_of_order_is_decided_in_this_method": false, "net_moment_μB_per_formula_unit": 1.47, "magnetisation_T": 0.072, "site_moments_μB": {"Ni": -0.85, "Np": 3.57, "Te1": -0.08, "Te2": -0.1}, "spin_polarisation_at_fermi_level_percent": 74, "with_spin_orbit": {"sizes_of_spin_moments_μB": {"Ni": 0.8, "Np": 3.39}, "net_spin_moment_μB_per_formula_unit": 1.48}, "without_it_on_the_same_k_points": {"sizes_of_spin_moments_μB": {"Ni": 0.82, "Np": 3.57}, "net_spin_moment_μB_per_formula_unit": 1.56}, "list_of_orders": [{"order": "the ground state's order (spins opposed in none of the Ni–Ni pairs at 2.65 Å, all of the Ni–Np pairs at 3.67 Å, all at 4.70 Å and all at 7.61 Å)", "energy_meV_per_magnetic_atom": 0}, {"order": "spins opposed in none of the Ni–Ni pairs at 2.65 Å, all of the Ni–Np pairs at 3.67 Å, all at 4.70 Å and none at 7.61 Å", "energy_meV_per_magnetic_atom": 0.9}, {"order": "spins opposed in half of the Ni–Ni pairs at 2.65 Å, half of the Ni–Np pairs at 3.67 Å, all at 4.70 Å and all at 7.61 Å", "energy_meV_per_magnetic_atom": 27}, {"order": "spins opposed in all of the Ni–Ni pairs at 2.65 Å, all of the Ni–Np pairs at 3.67 Å, none at 4.70 Å and all at 7.61 Å", "energy_meV_per_magnetic_atom": 44}]}, "structure": {"cell": {"a": 15.481, "b": 4.117, "c": 8.061, "beta": 112.25}, "sites": [["Na", "4i", 0.1264, 0, 0.5506], ["Ni", "4i", 0.3029, 0, -0.0039], ["Np", "2a", 0, 0, 0], ["Te", "4i", 0.2121, 0, 0.2081], ["Te", "4i", 0.4703, 0, 0.251]], "relaxed_in": "r²SCAN+rVV10", "starting_structure": "a calculated one from the Alexandria database"}, "ground_state": {"method": "r²SCAN+rVV10", "program": "dft", "energy_above_hull_meV_per_atom": 110}, "notes_on_the_results": {"notes": ["By their coarse meshes of k-points, the list's energies can be several meV off.", "The magnetic order is undecided, since the lowest states are too close to rank with confidence. One of them has opposed spins and no net moment, and the values are for another. Spins are parallel out to 2.65 Å, and opposed in all of the Ni–Np pairs at 3.67 Å and in none of the Ni–Ni pairs at 4.12 Å.", "This is the lowest state found from 13 collinear starts. The list's distances and energies, per Ni or Np atom, are from rougher runs with fewer k-points, on the structure relaxed from parallel spins. Some spins of a parallel start turned over by themselves, so there is no relaxed parallel state to compare with. The list leaves out further states, from +27 up."]}}